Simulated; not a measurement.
{"formula": "AlAsTe", "space_group": "Pca2_1", "property": "phonon spectrum", "method": {"name": "harmonic phonons by finite displacements in r²SCAN", "program": "The DFT code for the forces and phonopy 4.13 for the interpolation, with our own scripts for the force constants and sums", "known_error": "In our tests of r²SCAN on insulators without moments, the highest optical frequency at Γ, without any longitudinal shift, was typically 1.3% from the measured one (91 crystals) and the entropy at 298 K 1.2% (62), with nine in ten within about 6 and 4%, but one soft polar mode was 30% too low."}, "notes": ["The force constants are from frozen waves at 8 distinct wavevectors, on a superlattice that is at least 12 Å across.", "The LO–TO splitting is from Born charges and ε∞ found by perturbation theory with r²SCAN.", "The optical frequencies at Γ are without the shift of the longitudinal modes.", "The sums over the modes are given whether or not the crystal survives to each temperature, and leave out anharmonicity and thermal expansion.", "An instability between the calculated wavevectors could be missed, as could a weak one to a uniform strain.", "The Debye temperature is that of a Debye spectrum with the same mean frequency, and can lie far from the usual one, which rests on the sound waves.", "The dispersion's lines are in the reciprocal axes of the conventional cell, and run from Γ up to the wave that doubles the primitive cell. A point with * is interpolated, which is least sure for the lowest branches, and can make a real mode imaginary. At ζ = 0 the longitudinal modes have their shift for that direction.", "Wavevectors q are in the reciprocal axes of the conventional cell.", "The values leave out spin–orbit coupling."], "caution": "The crystal's structure or ground state is in some doubt; see the notes after the results.", "structure": {"cell": {"a": 6.513, "b": 6.558, "c": 6.497}, "sites": [["Al", "4a", 0.0191, 0.2137, 0], ["As", "4a", 0.1166, 0.1305, 0.3746], ["Te", "4a", 0.1126, 0.64, 0.1042]], "relaxed_in": "r²SCAN", "starting_structure": "a calculated one from the Alexandria database"}, "values": {"has_imaginary_modes": false, "highest_frequency_cm-1": 327, "optical_frequencies_at_gamma_cm-1": [90, 90, 91, 95, 98, 98, 117, 118, 119, 126, 129, 131, 135, 137, 142, 142, 142, 214, 219, 220, 220, 241, 242, 246, 246, 257, 260, 267, 270, 272, 283, 288, 289], "highest_longitudinal_frequency_at_gamma_cm-1": 327, "frequencies_at_zone_boundary_cm-1": {"q = (0, 1/2, 0)": [63, 67, 69, 70, 88, 96, 103, 104, 104, 106, 107, 111, 119, 120, 126, 129, 136, 144, 144, 149, 217, 217, 218, 219, 235, 248, 248, 254, 264, 267, 269, 276, 280, 288, 293, 295], "q = (1/2, 0, 0)": [67, 67, 70, 70, 96, 96, 101, 101, 107, 107, 109, 109, 119, 119, 128, 128, 139, 139, 146, 146, 217, 217, 221, 221, 244, 244, 248, 248, 263, 263, 272, 272, 281, 281, 296, 296], "q = (0, 0, 1/2)": [67, 67, 68, 68, 97, 97, 101, 101, 106, 106, 110, 110, 122, 122, 128, 128, 139, 139, 144, 144, 217, 217, 221, 221, 245, 245, 249, 249, 261, 261, 271, 271, 286, 286, 290, 290], "q = (1/2, 1/2, 0)": [71, 71, 87, 87, 90, 90, 96, 96, 100, 100, 102, 102, 122, 122, 123, 123, 128, 128, 152, 152, 218, 218, 221, 221, 245, 245, 251, 251, 271, 271, 281, 281, 286, 286, 298, 298], "q = (0, 1/2, 1/2)": [75, 75, 87, 87, 91, 91, 95, 95, 98, 98, 104, 104, 118, 118, 121, 121, 136, 136, 146, 146, 221, 221, 221, 221, 248, 248, 255, 255, 266, 266, 272, 272, 294, 294, 296, 296], "q = (1/2, 0, 1/2)": [83, 83, 83, 83, 93, 93, 93, 93, 101, 101, 101, 101, 122, 122, 122, 122, 138, 138, 138, 138, 222, 222, 222, 222, 250, 250, 250, 250, 272, 272, 272, 272, 291, 291, 291, 291], "q = (1/2, 1/2, 1/2)": [84, 84, 84, 84, 89, 89, 89, 89, 99, 99, 99, 99, 104, 104, 104, 104, 137, 137, 137, 137, 224, 224, 224, 224, 254, 254, 254, 254, 273, 273, 273, 273, 314, 314, 314, 314]}, "dispersion_cm-1": {"(ζ, 0, 0)": {"ζ = 0": [0, 0, 0, 90, 90, 91, 95, 97, 98, 117, 118, 119, 126, 129, 131, 135, 137, 142, 142, 147, 214, 219, 220, 220, 241, 242, 246, 246, 257, 260, 267, 270, 272, 288, 289, 322], "ζ = 1/4*": [37, 39, 57, 85, 88, 91, 98, 98, 101, 112, 113, 115, 122, 126, 134, 137, 137, 139, 144, 147, 215, 216, 219, 221, 242, 243, 246, 253, 254, 262, 264, 273, 278, 289, 291, 310], "ζ = 1/2": [67, 67, 70, 70, 96, 96, 101, 101, 107, 107, 109, 109, 119, 119, 128, 128, 139, 139, 146, 146, 217, 217, 221, 221, 244, 244, 248, 248, 263, 263, 272, 272, 281, 281, 296, 296]}, "(0, ζ, 0)": {"ζ = 0": [0, 0, 0, 90, 90, 91, 95, 97, 98, 117, 117, 119, 126, 131, 132, 135, 137, 142, 142, 145, 214, 219, 220, 221, 241, 242, 246, 247, 260, 267, 270, 271, 272, 283, 289, 316], "ζ = 1/4*": [36, 38, 51, 84, 87, 95, 95, 98, 102, 112, 114, 117, 122, 124, 129, 134, 139, 143, 143, 150, 214, 217, 218, 220, 238, 242, 247, 250, 262, 266, 271, 274, 284, 285, 289, 304], "ζ = 1/2": [63, 67, 69, 70, 88, 96, 103, 104, 104, 106, 107, 111, 119, 120, 126, 129, 136, 144, 144, 149, 217, 217, 218, 219, 235, 248, 248, 254, 264, 267, 269, 276, 280, 288, 293, 295]}, "(0, 0, ζ)": {"ζ = 0": [0, 0, 0, 90, 90, 91, 95, 97, 98, 117, 117, 119, 126, 129, 131, 135, 137, 142, 142, 146, 214, 219, 220, 220, 241, 242, 246, 246, 257, 260, 268, 270, 272, 283, 288, 327], "ζ = 1/4*": [38, 38, 58, 86, 86, 94, 96, 96, 101, 110, 114, 115, 126, 130, 131, 133, 141, 142, 142, 143, 215, 216, 219, 221, 243, 243, 245, 252, 257, 263, 270, 270, 277, 284, 288, 313], "ζ = 1/2": [67, 67, 68, 68, 97, 97, 101, 101, 106, 106, 110, 110, 122, 122, 128, 128, 139, 139, 144, 144, 217, 217, 221, 221, 245, 245, 249, 249, 261, 261, 271, 271, 286, 286, 290, 290]}}, "density_of_states": {"bin_width_cm-1": 20, "percent_of_modes": [0, 1, 2, 5, 15, 15, 12, 6, 0, 0, 5, 6, 12, 11, 7, 3, 0]}, "mean_frequency_cm-1": 174, "mean_frequency_by_element_cm-1": {"Al": 236, "As": 169, "Te": 115}, "debye_temperature_of_the_mean_frequency_K": 333, "widest_gap_cm-1": 60, "branch_groups": [{"branches": 20, "range_cm-1": [0, 154], "kinetic_energy_percent": {"Te": 53, "As": 35, "Al": 13}}, {"branches": 4, "range_cm-1": [214, 224], "kinetic_energy_percent": {"As": 57, "Te": 32, "Al": 12}}, {"branches": 12, "range_cm-1": [235, 327], "kinetic_energy_percent": {"Al": 75, "As": 24}}], "zero_point_energy_meV_per_atom": 32.3, "vibrational_free_energy_meV_per_atom": {"50 K": 32, "100 K": 28, "200 K": 9, "298 K": -20, "600 K": -153, "1000 K": -388}, "vibrational_entropy_J_per_K_mol_atoms": {"50 K": 3.4, "100 K": 11.1, "200 K": 24.2, "298 K": 33.2, "600 K": 50.0, "1000 K": 62.6}, "isochoric_heat_capacity_J_per_K_mol_atoms": {"50 K": 7.2, "100 K": 15.3, "200 K": 21.5, "298 K": 23.3, "600 K": 24.5, "1000 K": 24.8}, "isochoric_specific_heat_at_298_K_J_per_g_K": 0.304, "mean_on_site_force_constant_N_per_m": {"Al": 96, "As": 149, "Te": 116}, "rms_displacement_along_one_axis_at_298_K_Å": {"Al": 0.098, "As": 0.082, "Te": 0.081}, "rms_displacement_along_one_axis_at_0_K_Å": {"Al": 0.056, "As": 0.041, "Te": 0.036}, "rms_displacement_by_axis_at_298_K_Å": {"Al": {"a": 0.097, "b": 0.101, "c": 0.095}, "As": {"a": 0.081, "b": 0.086, "c": 0.08}, "Te": {"a": 0.081, "b": 0.081, "c": 0.081}}}, "ground_state": {"method": "r²SCAN", "program": "dft", "energy_above_hull_meV_per_atom": 97, "magnetic_order": "none"}, "notes_on_the_results": {"notes": ["The zone's boundary is listed only where a wave doubles the cell. The softest mode there has 47% of its kinetic energy on Te, 40% on As and 14% on Al, and moves the atoms mostly along c.", "The remaining notes are on the crystal's structure and ground state.", "Without spin–orbit coupling, a narrow gap in r²SCAN of a compound of Sb, Te, Hg or Tl can be too wide as well as too narrow."]}, "run_times": {"this_property": ["r²SCAN single point (12 atoms, 256 k-points): 74 s on 4 vCPUs (Intel Xeon).", "r²SCAN single point, 81 runs: from 20 s (12 atoms, 256 k-points) to 2.4 min (24 atoms, 128 k-points) on 16 vCPUs, summing to 84 min.", "r²SCAN DFPT permittivity and Born charges with their ground state (12 atoms, 96 k-points, 7×7×7 k-mesh for the density and further k-points of its own for the field's response): 85 s on 16 vCPUs (Intel Xeon).", "phonopy, phonon spectrum and thermal properties from given force constants (12 atoms): 2 s on 4 vCPUs (AMD EPYC).", "phonopy, phonon density of states from given force constants (12 atoms): 1 s on 4 vCPUs (AMD EPYC).", "phonopy, phonon dispersion from given force constants (12 atoms): 2 s on 4 vCPUs (AMD EPYC).", "Together these used 23 vCPU-hours."]}}